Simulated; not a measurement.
{"formula": "CsNb(PO4)2", "space_group": "C2/m", "property": "quasiparticle band gap", "method": {"name": "G₀W₀ from r²SCAN, without phonons or spin–orbit coupling, but for the values that name the coupling", "program": "dft", "known_error": "In our tests on 47 oxides of early transition metals, G₀W₀ from r²SCAN was nearly always too wide: by 0.3 eV on average against ten band gaps, and by 1.2 against 37 edges of absorption. With Ti, V or Cr that is probably partly because our basis is incomplete."}, "notes": ["For the gap with spin–orbit coupling, each band edge is moved as the coupling moves it in r²SCAN.", "Excitons absorb light below this gap: by some tens of meV in a covalent semiconductor, by up to several tenths of an eV in an oxide, and by 1 to 4 eV where molecular ions or separate groups, such as NO₂⁻ or VO₄³⁻, hold them.", "The DFT code gives the quasiparticle levels, and our own scripts extrapolate them in plane waves and k-points and interpolate them onto a denser mesh of k-points.", "Coordinates of k are in the reciprocal axes of the conventional cell."], "caution": "Some of these results are doubtful; see the notes after them.", "structure": {"cell": {"a": 8.737, "b": 5.26, "c": 8.863, "beta": 93.48}, "sites": [["Cs", "2a", 0, 0, 0], ["Nb", "2c", 0, 0, 0.5], ["P", "4i", 0.3569, 0, 0.6924], ["O", "4i", 0.2114, 0, 0.5811], ["O", "4i", 0.322, 0, 0.8535], ["O", "8j", 0.0482, 0.264, 0.3517]], "relaxed_in": "r²SCAN", "starting_structure": "a measured one from the Crystallography Open Database"}, "values": {"band_gap_eV": 5.4, "gap_type": "indirect", "valence_top_at": "zone-boundary point k = (1, 0, 0)", "conduction_bottom_at": "Γ", "least_direct_gap_eV": 5.48, "least_direct_gap_at": "zone-boundary point k = (0, 0, 0.5)", "numerical_error_eV": 0.07, "quasiparticle_weight_at_valence_top": 0.76, "quasiparticle_weight_at_conduction_bottom": 0.78, "gap_between_the_same_states_in_r²SCAN_eV": 3.2, "gap_between_the_same_states_with_bare_exchange_eV": 14.3, "band_gap_with_spin_orbit_eV": 5.39, "least_direct_gap_with_spin_orbit_eV": 5.46}, "ground_state": {"method": "r²SCAN", "program": "dft", "energy_above_hull_meV_per_atom": 0, "band_gap_eV": 3.19, "magnetic_order": "none"}, "notes_on_the_results": {"notes": ["In r²SCAN the valence-band top is at a point near k = (0.83, 0, −0.33), where G₀W₀'s band is too near its own top to tell which is higher.", "On 32 k-points, with the screening and the empty bands cut off at 100 eV, G₀W₀'s gap is an unconverged 5.17 eV. Extrapolating the mesh, from 16 and 32 points, changes that by +0.01 eV. Extrapolating the basis, by runs with harder PAW files and cutoffs of up to 260 eV on a coarser mesh, and by a remainder that is fitted to higher cutoffs in small cells, changes it by +0.22 eV. The numerical error is about ±0.07 eV, mostly from the basis.", "Spin–orbit coupling changes r²SCAN's gap by under 0.02 eV."]}, "run_times": {"this_property": ["G₀W₀@r²SCAN quasiparticle energies with their ground state, 4 runs (12 atoms): from 6 s (3 k-points, 502 bands, 100 eV screening cutoff) to 24 s (3 k-points, 1,018 bands, 165 eV screening cutoff) on 4 vCPUs (Intel Xeon), summing to 60 s.", "G₀W₀@r²SCAN quasiparticle energies with their ground state, 2 runs (12 atoms): 27 s (32 k-points, 502 bands, 100 eV screening cutoff) and 43 s (3 k-points, 1,975 bands, 260 eV screening cutoff) on 16 vCPUs (Intel Xeon).", "r²SCAN single point with band energies, 2 runs (12 atoms, 50 k-points, bands at 1 k-point): 8 to 9 s each on 4 vCPUs.", "r²SCAN+SOC single point with band energies (12 atoms, 50 k-points, with a search for the band edges over many further k-points): 16 s on 16 vCPUs (Intel Xeon).", "Together these used 28 vCPU-minutes."]}}